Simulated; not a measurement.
{"formula": "Rb(H2SeO3)(HSeO3)", "space_group": "P2_12_12_1", "property": "the band gap in the modified Becke–Johnson potential, a semilocal stand-in for a hybrid", "method": {"name": "the mBJ potential, starting from the crystal as relaxed in r²SCAN", "program": "VASP 6.6.1", "run_in": "mBJ", "in_general": "Tran and Blaha's potential (2009) is made for gaps. It is self-consistent on the ground state's structure and magnetic order, without spin–orbit coupling. In our tests against measured gaps, it erred by 0.2 eV without bias for 29 common s–p semiconductors, where r²SCAN was 0.55 too low. mBJ averaged 0.7 too low for wide-gap insulators, 0.4 for empty d shells and 1.3 for copper(I). Open d shells can be far off. VASP gives the potential and its levels, and our own scripts find the band edges.", "caveats": ["The authors of mBJ fitted its two parameters to the measured band gaps of 23 solids, and this crystal may have been among them."]}, "structure": {"cell": {"a": 5.941, "b": 6.268, "c": 17.84}, "sites": [["Rb", "4a", 0.016, 0.0224, 0.3341], ["H", "4a", 0.0269, 0.2485, 0.7174], ["H", "4a", 0.1502, 0.0416, 0.1375], ["H", "4a", 0.2275, 0.7041, 0.5158], ["Se", "4a", 0.0215, 0.9171, 0.9945], ["Se", "4a", 0.0378, 0.4476, 0.8557], ["O", "4a", 0.0276, 0.4461, 0.4129], ["O", "4a", 0.055, 0.72, 0.8311], ["O", "4a", 0.1742, 0.3234, 0.7879], ["O", "4a", 0.2053, 0.5654, 0.5444], ["O", "4a", 0.2389, 0.9025, 0.6773], ["O", "4a", 0.2437, 0.0721, 0.9769]], "relaxed_in": "r²SCAN", "starting_structure": "a measured one from the Crystallography Open Database"}, "values": {"band_gap_in_mBJ_in_eV": 5.46, "excess_of_the_least_direct_gap_over_the_band_gap_in_mBJ_in_eV": 0.06}, "notes_on_the_results": {"notes": ["Band gap in mBJ, by VASP, on the structure that r²SCAN gave: 5.46 eV, indirect, from the zone-boundary point k = (0, 0.5, 0.5) to Γ. The least direct gap is 5.51 eV, at a point near k = (0, 0.43, 0). Here k is in the reciprocal axes of the conventional cell.", "The potential's strength c, which follows from the cell's mean of |∇ρ|/ρ, is 1.45. Becke and Johnson's own potential has c = 1.", "Band gap in r²SCAN itself, by our DFT code in the ground state: 4.62 eV, indirect, from the zone-boundary point k = (0, 0.5, 0) to Γ."]}, "run_times": {"this_calculation": ["VASP, mBJ ground state and band-edge search (48 atoms, 18 k-points): 17 min on 16 vCPUs (Intel Xeon)."]}}